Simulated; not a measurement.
{"formula": "RuP3O9", "space_group": "P2_1/c", "property": "refractive index and optical absorption", "method": {"name": "r²SCAN by independent particles, moved to HSE06's gap, without excitons, local fields, phonons or spin–orbit coupling", "program": "dft", "known_error": "We have no test on magnets, and in our tests on 54 other crystals with direct gaps over 1.2 eV, it missed the refractive index measured below the gap by 3% on average."}, "notes": ["The onsets share the error of HSE06's gap. In our one test on a magnet of a 4d or 5d metal HSE06's gap was about 2 eV wider than the measured one, and in 44 magnetic insulators of 3d metals it missed by 0.7 eV on average.", "Coordinates of k are in the reciprocal axes of the conventional cell.", "The remaining notes are on the crystal's structure and ground state.", "A real form can lie above another if it is made at high pressure or temperature. DFT can also misrank two forms, as r²SCAN puts rutile above anatase, and hcp Co above bcc.", "r²SCAN can choose the wrong magnetic order, or give one to a crystal that really has none."], "caution": "Some of these results are doubtful; see the notes after them.", "structure": {"cell": {"a": 6.328, "b": 15.426, "c": 8.396, "beta": 106.71}, "sites": [["Ru", "4e", 0.1197, 0.1359, 0.3783], ["P", "4e", 0.1513, 0.0445, 0.7218], ["P", "4e", 0.21, 0.1594, 0.0165], ["P", "4e", 0.4082, 0.614, 0.2031], ["O", "4e", 0.0594, 0.0044, 0.344], ["O", "4e", 0.0667, 0.1488, 0.1293], ["O", "4e", 0.1761, 0.0728, 0.9077], ["O", "4e", 0.1842, 0.2341, 0.9027], ["O", "4e", 0.1863, 0.123, 0.6268], ["O", "4e", 0.1978, 0.6634, 0.1392], ["O", "4e", 0.3609, 0.5172, 0.2506], ["O", "4e", 0.4445, 0.1118, 0.4064], ["O", "4e", 0.4649, 0.1531, 0.1198]], "relaxed_in": "r²SCAN", "starting_structure": "a calculated one from the Materials Project"}, "values": {"refractive_index_at_long_wavelengths": 1.62, "electronic_permittivity": 2.61, "refractive_index_at_589_nm": 1.66, "refractive_index_at_589_nm_by_polarisation": {"along b": 1.64, "at 50° from a": 1.64, "at 33° from c": 1.71}, "birefringence_at_long_wavelengths": 0.057, "birefringence_at_589_nm": 0.072, "abbe_number": null, "onset_of_direct_absorption_at_1_per_μm_eV": 2.51, "onset_above_band_gap_eV": 0.11, "onset_of_direct_absorption_at_10_per_μm_eV": 4.76, "direct_absorption_at_589_nm_per_μm": 0, "efficiency_of_an_ideal_solar_cell_0.5_μm_thick_by_direct_absorption_percent": 6.4}, "ground_state": {"method": "r²SCAN", "program": "dft", "energy_above_hull_meV_per_atom": 12, "magnetic_order": "ferromagnetic", "kind_of_order_is_decided_in_this_method": false}, "notes_on_the_results": {"notes": ["Every transition is moved up by 1.75 eV, which makes the least direct gap 2.43 eV, as in HSE06. The band gap in HSE06 is 2.40 eV, and without phonons nothing is absorbed between the two.", "The transition across r²SCAN's least direct gap, at the zone-boundary point k = (0.5, 0, 0), is forbidden or nearly so: its Kane energy 2|p|²/m is under 0.01 eV. No transition at that point up to 3.0 eV higher has a mean Kane energy of 1 eV.", "The polarisations' onsets lie close together: their spread, from where one reaches 1 per μm to where all do, is 0.03 eV.", "Up to 9 eV, the mean ε₂, smoothed, has peaks of 0.70 at 2.7 eV, 0.63 at 4.7 eV, 0.69 at 6.1 eV and 2.3 at 8.2 eV.", "The mean index rises by 0.1849 from 656 to 486 nm, for an Abbe number of 3.6, which doesn't count, since the crystal absorbs at or near those wavelengths.", "Sunlight (AM1.5G) offers 7.5 mA/cm² above the band gap of 2.40 eV, of which a film 500 nm thick on a mirror, with no reflection at its front, absorbs 3.4. With only the radiative loss of a perfect absorber with that gap, a film's efficiency would be 6.4%. That is as uncertain as the absorption near the edge.", "The shift exceeds the gap that it corrects, so the strength of the absorption near the edge is uncertain. Where that absorption is strong, the index is uncertain too, even at long wavelengths. In a magnet one shift for all transitions is crude, and those within an ion's own shell, which colour many such crystals, are missing.", "The remaining notes are on the crystal's structure and ground state.", "The crystal lies 12 meV per atom above another structure of this formula, one from the Materials Project in space group P-1.", "The magnetic order is undecided, since the lowest states are too close to rank with confidence.", "The gap depends on the order: in r²SCAN and on the same k-points, another state, with opposed spins and no net moment, has a gap that is 0.07 eV wider.", "Without a U, the gap in r²SCAN of a compound with moments on an open d shell can be several times too narrow.", "The ground state leaves out spin–orbit coupling, which is strong on Ru, and can change or remove the moments, and with them the order and any gap."]}, "run_times": {"this_property": ["HSE06 single point with band energies (52 atoms, 12 k-points, bands at 6 k-points, spin-polarised): 2.4 min on 32 vCPUs (AMD EPYC).", "r²SCAN single point with independent-particle optics, 2 runs (52 atoms, 60 k-points, spin-polarised): 3.3 min (1 k-point for the optics, 87 empty bands) and 70 min (183 empty bands) on 16 vCPUs (AMD EPYC).", "Together these used 21 vCPU-hours."]}}